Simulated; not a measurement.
{"material": "amorphous SiO₂/largely crystalline HfO₂ with an oxide layer of 50% Sn and 50% Te", "family": "dipole layers between amorphous silica and largely crystalline hafnia", "design": {"dopant": "Sn", "codopant": "Te", "share": 50}, "added_cations_1e14_per_cm2": {"Sn": 3.63, "Te": 3.63}, "method": "Learned potentials made this structure. NEP89 quenched the two films, and PET-MAD relaxed them, and then, with every mass set to 25 u, melted the middle of the stack at 5000 K, held it at 3200 K for 4.5 ps, cooled it to 1400 K in 9 ps and then to 100 K, and relaxed it. r²SCAN at 500 eV (PAW, Γ point, dipole correction) then relaxed it for up to 12 steps, towards 0.12 eV/Å. Atoms tagged 0 stayed where the potentials put them, and those tagged 2 moved as one body. The undoped stacks' and crystalline oxides' values were calculated beforehand in the DFT code, with the same PAW files. A threshold shift is the vacuum step of a blank, which is the same stack with a layer of HfO₂, less this stack's.", "check_against_measurements": "This method missed its check: for six elements, differences between mean shifts were 0.32 V off, where 0.25 was allowed and predicting no change gives 0.44. That supports a large change's direction, and not its size. The other quantities are unchecked. No measured shift was compared for Sn. No measured shift was compared for Te.", "limits": "There is no silicon channel, gate metal or fixed charge, and the layer was put at the interface by hand. The potentials have no explicit long-range electrostatics. PET-MAD's energies favour large dipoles more than r²SCAN's do, so it probably exaggerates differences between layers. The slab's free faces can set its gap. The melt's height is fixed by an assumed volume for each oxide, which the added thickness mostly repeats.", "note": "This is one small glass. Its step scatters from glass to glass by 0.6 to 1.2 V, depending on the layer, so only the mean of many is a prediction. A state's shares are as the DFT code divides it among the atoms, and another division would give other shares.", "zero_of_the_shifts": "The blank only adds HfO₂ to HfO₂, which should shift nothing, yet its vacuum step lies 0.26 ± 0.05 V from that of the stack with no layer, for an unknown cause. So the zero of these shifts is unsure by about that much, and those from the blank were mostly more negative than the measured ones.", "threshold_shift_of_all_cells_V": {"mean": -0.39, "standard_error": 0.078, "cells": 126, "mean_from_the_stack_with_no_layer": -0.134}, "r2SCAN": {"vacuum_step_hafnia_less_silica_eV": -0.451, "slab_gap_eV": 2.832, "highest_filled_state_shares": {"O": 0.95, "Si": 0.0, "Hf": 0.05, "Te": 0.0, "Sn": 0.0}, "lowest_empty_state_shares": {"O": 0.56, "Si": 0.06, "Hf": 0.0, "Te": 0.04, "Sn": 0.34}, "threshold_shift_V": -1.455, "largest_force_left_eV_per_angstrom": 0.076, "dopants": {"Sn": {"effective_coordination_number": 4.76, "oxygen_bond_angstrom": 2.008, "share_of_its_oxygens_on_Si": 0.25, "share_of_its_oxygens_on_Hf": 0.5}, "Te": {"effective_coordination_number": 3.16, "oxygen_bond_angstrom": 1.905, "share_of_its_oxygens_on_Si": 0.38, "share_of_its_oxygens_on_Hf": 0.23}}, "Si_O_Si_bridges": 42, "oxygens_on_one_Si": 12, "O_O_bonds": 0}, "structure_from_the_learned_potentials": {"cell_angstrom": [10.5, 10.5, 30.0], "elements": "O O O O O Si O Si O O O O Si O Si O Si O Si O O O O Si O Si Si Si O Si O O O Si O Si Si O Si Si O O Si O O Si O Si O O O O O O O Si Si O O O O Si O O O O O O Si O O Si O Hf O O O O Hf Hf O O Hf O O Hf O O Hf O Hf O O O O O Hf O Hf O O O O O O O Hf O O O Hf Hf Hf O O Hf O Hf Hf O O O Hf Hf Hf O O O O O O Hf Hf Hf O O Hf O O O O O O Hf O O O O O Te Te O O O O O Te Sn O O O Sn O Sn O O Sn Te", "tags": "000101110101011001100000000101101110000000101101110011000101111110111101122221211211221121212222121122221221211221121212221111222112111211111212111111111111111111111111", "positions_angstrom": [[1.98, 3.914, 8.05], [7.871, 2.614, 8.168], [5.545, 5.747, 6.672], [3.795, 5.926, 10.235], [4.013, 0.08, 6.092], [2.458, 0.866, 12.017], [1.699, 7.863, 14.316], [1.104, 3.717, 11.775], [9.98, 6.447, 5.29], [0.194, 3.183, 15.341], [4.756, 4.007, 8.44], [6.096, 2.628, 12.984], [0.583, 4.335, 8.78], [6.068, 1.052, 10.932], [3.71, 7.527, 10.574], [0.914, 9.46, 9.03], [7.845, 2.907, 6.553], [10.277, 3.67, 12.717], [2.452, 9.86, 9.307], [8.814, 4.104, 6.032], [8.344, 1.584, 5.718], [6.611, 7.559, 8.349], [1.002, 4.284, 5.636], [5.262, 9.753, 6.708], [1.362, 9.98, 6.516], [8.335, 0.04, 6.24], [10.143, 5.045, 6.131], [7.508, 0.302, 10.795], [5.351, 8.254, 6.085], [1.629, 8.358, 15.898], [7.271, 9.662, 9.669], [2.798, 0.661, 8.344], [2.279, 4.499, 12.612], [5.202, 2.157, 11.745], [4.649, 3.403, 10.876], [9.176, 7.733, 5.929], [5.084, 4.227, 6.87], [10.095, 8.07, 7.226], [2.203, 3.553, 6.462], [0.196, 9.522, 7.581], [6.27, 3.27, 6.302], [4.989, 9.603, 8.295], [7.656, 5.37, 10.963], [9.394, 0.018, 7.495], [8.609, 1.41, 10.38], [4.839, 4.693, 9.911], [2.123, 1.965, 6.157], [1.709, 8.578, 12.856], [5.244, 0.517, 14.833], [6.282, 5.382, 10.125], [6.756, 10.362, 6.579], [8.835, 9.25, 5.311], [2.91, 7.868, 11.962], [5.233, 8.172, 10.583], [10.26, 2.956, 8.952], [2.582, 0.539, 6.744], [6.294, 7.138, 6.802], [3.027, 8.323, 9.336], [7.734, 7.048, 6.121], [1.905, 10.222, 13.053], [8.437, 4.069, 10.39], [9.734, 3.89, 14.241], [2.796, 9.463, 16.034], [1.506, 2.13, 11.644], [2.757, 10.473, 10.731], [10.331, 5.324, 7.733], [8.485, 6.76, 10.794], [0.924, 4.595, 10.391], [8.762, 2.754, 9.496], [8.559, 4.881, 20.114], [3.7, 4.014, 6.054], [6.006, 8.746, 9.263], [4.593, 4.692, 14.243], [1.865, 7.444, 23.182], [5.362, 0.761, 24.71], [0.114, 1.074, 22.883], [5.361, 3.568, 24.648], [5.43, 5.064, 21.227], [8.865, 2.194, 23.177], [5.456, 2.286, 18.1], [0.206, 0.042, 19.112], [1.862, 0.761, 24.705], [3.822, 3.725, 20.581], [0.216, 9.144, 16.13], [5.366, 8.821, 24.656], [5.365, 7.445, 23.186], [0.294, 8.331, 12.108], [1.928, 10.473, 21.0], [3.615, 10.11, 24.281], [1.94, 7.819, 20.849], [0.116, 10.112, 24.279], [8.727, 7.13, 17.285], [3.614, 1.076, 22.89], [8.865, 6.009, 24.707], [5.36, 6.008, 24.709], [7.118, 8.853, 22.704], [1.833, 1.302, 19.314], [0.114, 6.328, 22.887], [8.937, 1.088, 19.286], [5.217, 7.712, 21.117], [1.863, 6.008, 24.703], [3.614, 6.328, 22.887], [1.861, 3.568, 24.642], [7.114, 6.329, 22.894], [5.482, 10.104, 20.402], [3.608, 3.598, 22.692], [0.112, 4.857, 24.272], [3.021, 2.685, 14.777], [0.114, 8.848, 22.701], [3.234, 5.452, 19.628], [10.41, 3.825, 20.539], [3.61, 4.858, 24.273], [5.363, 2.194, 23.18], [8.82, 2.508, 21.05], [7.967, 9.759, 18.652], [7.116, 10.111, 24.285], [5.352, 2.434, 21.077], [1.863, 2.193, 23.174], [7.139, 9.029, 20.504], [1.867, 8.819, 24.651], [8.863, 3.57, 24.646], [0.109, 3.599, 22.689], [1.86, 6.85, 18.972], [5.238, 6.293, 19.645], [0.177, 9.232, 20.635], [8.83, 10.297, 20.898], [7.112, 3.602, 22.694], [7.114, 1.079, 22.896], [8.866, 8.82, 24.659], [7.942, 7.514, 13.749], [7.78, 9.696, 15.482], [7.112, 4.859, 24.278], [6.958, 3.65, 20.577], [3.682, 9.259, 20.599], [8.979, 7.7, 21.016], [8.869, 0.762, 24.707], [8.898, 9.068, 17.006], [1.864, 2.855, 20.918], [7.001, 7.244, 19.348], [3.029, 10.174, 18.851], [3.593, 2.451, 18.988], [3.623, 8.852, 22.7], [0.008, 2.515, 19.117], [8.865, 7.447, 23.187], [3.962, 7.85, 18.807], [5.67, 4.303, 18.981], [0.428, 5.469, 19.433], [8.162, 3.614, 14.494], [5.439, 8.406, 16.113], [6.136, 9.376, 14.633], [2.76, 4.545, 14.484], [9.348, 0.942, 17.035], [1.861, 7.149, 16.962], [5.676, 3.109, 16.368], [7.249, 2.225, 19.028], [0.085, 8.001, 18.986], [0.386, 1.234, 15.956], [5.085, 2.529, 14.65], [7.283, 5.192, 12.535], [5.381, 0.434, 17.574], [3.906, 1.446, 12.446], [9.022, 6.625, 19.222], [1.68, 1.568, 17.211], [8.868, 8.143, 12.143], [8.055, 9.952, 12.078], [9.618, 5.56, 14.384], [4.2, 9.417, 17.398], [7.662, 5.618, 14.357]]}, "structure_after_r2SCAN": {"cell_angstrom": [10.5, 10.5, 30.0], "elements": "O O O O O Si O Si O O O O Si O Si O Si O Si O O O O Si O Si Si Si O Si O O O Si O Si Si O Si Si O O Si O O Si O Si O O O O O O O Si Si O O O O Si O O O O O O Si O O Si O Hf O O O O Hf Hf O O Hf O O Hf O O Hf O Hf O O O O O Hf O Hf O O O O O O O Hf O O O Hf Hf Hf O O Hf O Hf Hf O O O Hf Hf Hf O O O O O O Hf Hf Hf O O Hf O O O O O O Hf O O O O O Te Te O O O O O Te Sn O O O Sn O Sn O O Sn Te", "tags": "000101110101011001100000000101101110000000101101110011000101111110111101122221211211221121212222121122221221211221121212221111222112111211111212111111111111111111111111", "positions_angstrom": [[1.98, 3.914, 8.05], [7.871, 2.614, 8.168], [5.545, 5.747, 6.672], [3.853, 5.949, 10.248], [4.013, 0.08, 6.092], [2.537, 0.96, 11.979], [1.997, 8.169, 14.422], [1.19, 3.822, 11.75], [9.98, 6.447, 5.29], [0.474, 3.654, 15.232], [4.756, 4.007, 8.44], [6.231, 2.693, 12.959], [0.583, 4.335, 8.78], [6.139, 1.054, 10.973], [3.748, 7.551, 10.594], [0.914, 9.46, 9.03], [7.845, 2.907, 6.553], [10.341, 3.788, 12.648], [2.454, 9.867, 9.317], [8.814, 4.104, 6.032], [8.344, 1.584, 5.718], [6.611, 7.559, 8.349], [1.002, 4.284, 5.636], [5.262, 9.753, 6.708], [1.362, 9.98, 6.516], [8.335, 0.04, 6.24], [10.143, 5.045, 6.131], [7.565, 0.298, 10.783], [5.351, 8.254, 6.085], [1.946, 8.896, 15.914], [7.29, 9.68, 9.64], [2.798, 0.661, 8.344], [2.343, 4.638, 12.581], [5.291, 2.188, 11.768], [4.743, 3.427, 10.882], [9.176, 7.733, 5.929], [5.084, 4.227, 6.87], [10.095, 8.07, 7.226], [2.203, 3.553, 6.462], [0.196, 9.522, 7.581], [6.27, 3.27, 6.302], [4.989, 9.603, 8.295], [7.698, 5.397, 10.974], [9.394, 0.018, 7.495], [8.654, 1.405, 10.353], [4.896, 4.713, 9.912], [2.123, 1.965, 6.157], [1.824, 8.7, 12.902], [5.479, 0.914, 14.984], [6.341, 5.411, 10.102], [6.756, 10.362, 6.579], [8.835, 9.25, 5.311], [2.977, 7.929, 11.989], [5.265, 8.203, 10.585], [10.26, 2.956, 8.952], [2.582, 0.539, 6.744], [6.294, 7.138, 6.802], [3.03, 8.331, 9.361], [7.734, 7.048, 6.121], [1.938, 10.351, 13.009], [8.446, 4.063, 10.418], [9.865, 4.15, 14.159], [3.09, 10.048, 15.981], [1.618, 2.25, 11.612], [2.791, 10.526, 10.71], [10.331, 5.324, 7.733], [8.581, 6.763, 10.823], [0.961, 4.659, 10.353], [8.765, 2.764, 9.5], [8.929, 5.743, 20.13], [3.7, 4.014, 6.054], [6.025, 8.761, 9.258], [4.785, 4.966, 13.984], [2.231, 8.378, 23.198], [5.729, 1.695, 24.726], [0.481, 2.009, 22.899], [5.728, 4.502, 24.663], [5.816, 5.937, 21.207], [9.232, 3.128, 23.193], [5.799, 3.109, 18.126], [0.571, 0.91, 19.134], [2.229, 1.696, 24.721], [4.184, 4.594, 20.604], [0.538, 9.698, 16.066], [5.733, 9.756, 24.672], [5.732, 8.38, 23.202], [0.385, 8.326, 12.252], [2.308, 11.379, 21.006], [3.982, 11.044, 24.297], [2.3, 8.718, 20.892], [0.483, 11.046, 24.295], [9.093, 7.878, 17.364], [3.981, 2.01, 22.905], [9.232, 6.943, 24.723], [5.726, 6.942, 24.725], [7.485, 9.788, 22.72], [2.186, 2.174, 19.325], [0.481, 7.262, 22.903], [9.3, 1.928, 19.272], [5.573, 8.604, 21.118], [2.23, 6.942, 24.719], [3.981, 7.263, 22.903], [2.227, 4.503, 24.658], [7.48, 7.263, 22.91], [5.842, 11.005, 20.396], [3.974, 4.532, 22.708], [0.478, 5.792, 24.288], [3.288, 3.013, 14.76], [0.481, 9.783, 22.717], [3.609, 6.308, 19.671], [10.772, 4.662, 20.56], [3.977, 5.792, 24.289], [5.73, 3.128, 23.196], [9.174, 3.382, 21.049], [8.333, 10.588, 18.638], [7.482, 11.046, 24.301], [5.726, 3.32, 21.077], [2.23, 3.127, 23.19], [7.485, 9.911, 20.516], [2.234, 9.754, 24.667], [9.23, 4.504, 24.662], [0.476, 4.534, 22.705], [2.236, 7.686, 19.06], [5.608, 7.163, 19.65], [0.551, 10.117, 20.655], [9.176, 11.188, 20.887], [7.479, 4.537, 22.71], [7.481, 2.013, 22.912], [9.233, 9.755, 24.675], [7.874, 7.662, 13.727], [8.08, 10.164, 15.423], [7.479, 5.793, 24.294], [7.332, 4.512, 20.573], [4.051, 10.15, 20.609], [9.356, 8.603, 21.042], [9.236, 1.696, 24.722], [9.25, 9.792, 17.021], [2.22, 3.735, 20.931], [7.382, 8.106, 19.402], [3.328, 10.996, 18.832], [3.953, 3.304, 19.009], [3.99, 9.786, 22.716], [0.364, 3.381, 19.1], [9.232, 8.382, 23.203], [4.295, 8.71, 18.843], [6.032, 5.152, 18.954], [0.799, 6.347, 19.562], [8.328, 3.792, 14.515], [5.739, 9.011, 16.3], [6.393, 9.795, 14.725], [2.985, 4.838, 14.383], [9.796, 1.553, 16.933], [2.202, 7.78, 17.051], [5.903, 3.802, 16.293], [7.623, 3.076, 18.989], [0.452, 8.872, 19.005], [0.879, 1.78, 15.925], [5.357, 2.896, 14.69], [7.296, 5.283, 12.547], [5.652, 1.257, 17.581], [3.989, 1.481, 12.44], [9.4, 7.491, 19.298], [2.043, 2.351, 17.212], [8.964, 8.148, 12.178], [8.167, 9.952, 12.034], [9.654, 5.811, 14.184], [4.473, 10.227, 17.38], [7.709, 5.765, 14.339]]}, "run_times": ["melt and quench of 2 cells with the learned potential PET-MAD, 64 runs (168 atoms): 2,907 to 5,144 s each on 4 vCPUs (AMD EPYC).", "r²SCAN relaxation, 128 runs (168 atoms): 144 to 926 s each on 16 vCPUs (AMD EPYC, Intel Xeon).", "HSE06 single point, 4 runs (168 atoms): 432 to 620 s each on 16 vCPUs (AMD EPYC)."]}